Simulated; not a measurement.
{"material": "amorphous La₅₇Ta₃₇Ba₆ oxide", "nominal_atomic_percent": {"Ba": 2.11, "La": 20.07, "O": 64.79, "Ta": 13.03}, "how_its_cells_were_made": "The learned potential PET-MAD-S 1.6 cooled 6 melts of about 100 atoms (starting temperature 4100 to 4500 K) at 91 to 98 K/ps, with its pressure corrected to DFT's, to 45% of their starting temperature, and then to 300 K in a few ps. VASP, in r²SCAN+rVV10 without spin, then relaxed each glass's atoms and volume at 0 K. Springs kept the hot anions from pairing. So fast a quench leaves more disorder than a real glass has, and the composition may really crystallise or unmix.", "cell": "Number 1 of 5. One cell's values scatter about the glass's.", "atoms_in_the_cell": {"Ba": 2, "La": 19, "O": 63, "Ta": 13}, "structure": {"method": "A learned potential's quench, last relaxed in r²SCAN+rVV10 by our DFT code.", "cubic_cell_side_angstrom": 11.475, "positions_angstrom": {"Ba": [[1.98, 2.67, 2.84], [5.24, 4.07, 8.42]], "La": [[10.37, 8.97, 1.85], [2.0, 9.61, 9.63], [8.65, 9.75, 5.23], [6.36, 9.89, 8.26], [1.38, 5.81, 8.68], [6.3, 3.85, 3.67], [0.59, 2.35, 6.35], [6.9, 6.51, 5.86], [4.73, 7.97, 10.71], [4.03, 0.41, 0.09], [11.45, 6.85, 4.77], [3.39, 8.47, 6.32], [9.91, 3.78, 9.34], [3.85, 4.52, 0.37], [10.99, 0.53, 11.47], [5.4, 10.92, 3.41], [7.46, 5.99, 11.24], [9.68, 8.27, 9.48], [4.22, 7.29, 3.08]], "O": [[3.19, 5.6, 7.21], [4.81, 10.95, 6.33], [5.25, 4.44, 5.79], [1.01, 5.29, 0.08], [8.19, 4.79, 7.38], [3.18, 6.77, 1.08], [1.62, 0.54, 10.33], [5.28, 5.65, 10.51], [5.24, 1.7, 4.35], [0.08, 2.68, 10.81], [8.09, 3.65, 10.93], [2.1, 10.62, 7.13], [6.0, 7.58, 1.25], [8.71, 7.29, 1.22], [7.4, 7.72, 9.76], [2.22, 3.65, 5.28], [9.09, 7.98, 3.76], [3.39, 9.5, 3.91], [7.48, 2.68, 5.59], [3.21, 0.27, 2.51], [9.71, 2.41, 7.24], [10.35, 8.41, 6.42], [11.35, 9.96, 8.68], [6.32, 8.75, 3.91], [10.41, 6.04, 9.35], [9.53, 11.27, 3.27], [7.99, 2.46, 2.46], [4.13, 11.32, 9.12], [6.04, 3.89, 1.3], [7.09, 11.4, 5.0], [8.72, 10.19, 8.24], [0.12, 8.38, 11.28], [3.39, 9.71, 0.02], [8.43, 4.98, 4.61], [7.35, 0.83, 7.61], [0.83, 9.48, 4.87], [0.71, 10.54, 2.08], [2.26, 1.74, 8.04], [7.19, 8.57, 6.59], [10.52, 11.31, 6.5], [7.6, 9.77, 2.01], [0.61, 3.54, 8.5], [4.81, 1.89, 7.16], [9.83, 1.07, 9.48], [2.72, 2.45, 0.22], [10.96, 1.92, 1.96], [6.18, 0.59, 1.32], [5.66, 2.21, 10.69], [4.31, 8.66, 8.44], [2.91, 4.03, 9.7], [3.94, 4.83, 3.36], [9.3, 10.06, 11.37], [2.3, 7.32, 10.21], [10.86, 4.79, 6.07], [1.3, 8.07, 7.39], [10.15, 2.53, 4.64], [0.52, 7.26, 2.31], [1.45, 0.75, 4.54], [6.31, 10.25, 10.71], [4.69, 6.89, 5.33], [6.61, 6.22, 3.37], [8.47, 1.04, 0.29], [2.21, 6.57, 4.78]], "Ta": [[9.23, 0.5, 7.87], [1.71, 2.51, 9.9], [7.59, 10.79, 0.45], [1.33, 7.0, 0.53], [9.13, 3.95, 5.98], [1.87, 10.72, 3.52], [3.57, 0.42, 7.51], [0.24, 9.65, 6.82], [7.4, 7.77, 2.62], [3.46, 5.08, 5.38], [7.01, 2.46, 0.46], [6.23, 1.34, 5.93], [9.57, 1.64, 3.11]]}}, "density": {"method": "The volume that VASP's r²SCAN+rVV10 gave after the learned potential's quench.", "known_error": "It was 4% from the measured density (root mean square) in 45 oxide glasses and dense films.", "g_per_cm3": 6.9}, "thermal_conductivity": {"method": "Calculated by the harmonic theory of Allen and Feldman, in r²SCAN+rVV10 without spin, by our plane-wave PAW DFT code. That relaxed the cell's atoms again at its volume, to 0.003 eV/Å, and found its force constants by perturbation theory, at 500 eV and Γ. They were interpolated to 4×4×4 wavevectors, with the long-ranged forces of the Born charges. A mode's diffusivity sums its couplings to the others by the heat flux, and we gave that sum's delta function a Gaussian's standard deviation of 0.93 meV, which is four spacings of the lower half of the modes. The modes have Bose–Einstein statistics, and the structure is frozen at every temperature. Anharmonicity, the long free paths of sound waves, any electrons' heat and a film's interfaces are left out.", "known_error": "It usually reads low, and it failed its check on films. For about 55 bulk oxide glasses at room temperature, it gave a median 0.8 of the measured value, and 0.65 to 1.1 for eight in ten. About a quarter of those were measured as diffusivities, which we multiplied by our own heat capacities. For 19 oxide and nitride films the median was 0.8 too, but that range was 0.5 to 1.6, and it predicted the changes between one laboratory's films no better than assuming none. In–Zn and In–Ga–Zn oxides read 0.45 to 0.75, and no oxide of Hf or Zr could be checked. Other temperatures are nearly unchecked, and the cold values can be much lower still, as Si₃N₄'s was at 100 K.", "at_300_k_w_per_m_k": 0.662, "along_x_y_and_z_at_300_k_w_per_m_k": [0.685, 0.663, 0.636], "by_temperature_w_per_m_k": {"100 K": 0.37, "150 K": 0.484, "200 K": 0.565, "250 K": 0.622, "300 K": 0.662, "400 K": 0.711, "500 K": 0.738, "600 K": 0.754}}, "dielectric_response": {"method": "Perturbation theory in r²SCAN+rVV10 by our DFT code, on a shifted 2×2×2 mesh, with the ions' part from the harmonic modes at Γ. One soft mode can dominate that part in a cell.", "known_error": "These weren't themselves checked against measurements. In 356 oxide cells both constants were a median 2% above those of a method in VASP, whose static constant erred by about 25% against measured oxides. That one was 1.6 to 1.8 times too high for five of nine films with much La or Zr, and only 0.4 to 0.6 of the four highest measured constants, those of Nb₂O₅, SrTa₂O₆, LaLuO₃ and a bismuth borate.", "electronic_dielectric_constant": 4.1, "static_dielectric_constant": 23.3, "mean_born_charges_e": {"Ba": 2.84, "La": 4.21, "O": -2.47, "Ta": 5.39}}, "notes_on_the_results": {"remarks": ["One melt gave no relaxation. The relaxation stalled."]}, "run_times": ["r²SCAN+rVV10 relaxation, perturbation theory with a field and Allen–Feldman sums in our DFT code (97 atoms): 687 s on 16 vCPUs (AMD EPYC)."]}